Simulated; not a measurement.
{"formula": "FePd8Cu2", "space_group": "C2/m", "property": "magnetic ground state among collinear orders", "method": {"name": "r²SCAN", "program": "dft", "known_error": "On metals of V to Ni other than oxides and halides in our tests, it told rightly whether a magnet has a net moment or is an antiferromagnet in 82 of 96, made strong magnets' net moments 14% too large on average, and gave moments to 13 of 22 that have no magnetic order. Its competing phases and elements may have used any of our builds. Put on one zero, their energies agreed within 0.13 meV per atom in nine of ten, but about one magnetic run in fifty ended in another state."}, "notes": ["The moments are spins alone, and a site's is that within a sphere whose radius is about 0.4 of its atom's shortest bond.", "A label such as Pd1 counts that element's sites, in the structure's order.", "Moments that are too large can reverse the polarisation's sign, as they do in iron.", "r²SCAN puts the magnetic metals Cr, Fe and Co too low in energy beside many of their compounds, so one that has been made can seem unstable, most of all where that element is among its competing phases.", "In our tests r²SCAN made most magnetic metals' net moments too large, a few by over half. A weak moment can be several times too large, and even a large one may not be real."], "caution": "Some of these results are doubtful; see the notes after them.", "structure": {"cell": {"a": 13.71, "b": 3.898, "c": 6.08, "beta": 106.31}, "sites": [["Fe", "2a", 0, 0, 0], ["Pd", "4i", 0.0952, 0, 0.4522], ["Pd", "4i", 0.1802, 0, 0.9148], ["Pd", "4i", 0.3607, 0, 0.8106], ["Pd", "4i", 0.4544, 0, 0.2682], ["Cu", "4i", 0.2736, 0, 0.364]], "relaxed_in": "r²SCAN", "starting_structure": "a calculated one from the Alexandria database"}, "values": {"magnetic_order": "ferromagnetic", "kind_of_order_is_decided_in_this_method": true, "net_moment_μB_per_formula_unit": 5.62, "magnetisation_T": 0.42, "site_moments_μB": {"Fe": 3.6, "Pd1": 0.23, "Pd2": 0.28, "Pd3": 0.25, "Pd4": 0.29, "Cu": 0.05}, "spin_polarisation_at_fermi_level_percent": -55, "list_of_orders": [{"order": "parallel spins", "energy_meV_per_magnetic_atom": 0}, {"order": "spins opposed in none of the Fe–Fe pairs at 3.90 Å, half at 6.09 Å and none at 7.12 Å", "energy_meV_per_magnetic_atom": 15.2}, {"order": "spins opposed in none of the Fe–Fe pairs at 3.90 Å, all at 6.09 Å and none at 7.12 Å", "energy_meV_per_magnetic_atom": 22}, {"order": "spins opposed in none of the Fe–Fe pairs at 3.90 Å, all at 6.09 Å and all at 7.12 Å", "energy_meV_per_magnetic_atom": 31}, {"order": "spins opposed in all of the Fe–Fe pairs at 3.90 Å, none at 6.09 Å and half at 7.12 Å", "energy_meV_per_magnetic_atom": 88}]}, "ground_state": {"method": "r²SCAN", "program": "dft", "energy_above_hull_meV_per_atom": 20}, "notes_on_the_results": {"notes": ["By their coarse meshes of k-points, the list's energies can be several meV off.", "The polarisation is averaged over about 0.1 eV, and is negative since it favours the minority spin.", "This is the lowest state found from eight collinear starts. The list's distances and energies, per Fe, are from rougher runs with fewer k-points, on the structure relaxed from parallel spins. With the two compared states relaxed and with the full k-points, the best other state of short period (spins opposed in none of the pairs at 3.90 Å, all at 6.09 Å and none at 7.12 Å) lies 22 meV per Fe higher. An order that turns over less often, as with two layers up and two down, or unevenly, as with one spin in four, lies closer to parallel spins, at +15.8 meV per Fe with the full k-points, but isn't counted as the best other state. The list leaves out further states, from +34 up."]}}